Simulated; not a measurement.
{"formula": "C4H6Ag2F6O7S2", "space_group": "P-1", "property": "Bader charges", "method": {"name": "r²SCAN+rVV10, with Bader's analysis of the density", "program": "our DFT code", "known_error": "In our tests on over 100 crystals, our DFT code's and VASP's mean charges of an element differed by 0.01 e in the median, and by about 0.3 e at most, in perchlorates, where our DFT code's match a calculation with all the electrons."}, "notes": ["Sites are numbered by element in the order of the structure's list, and are given only where an element's atoms differ by 0.05 e or more.", "A Bader charge is not an oxidation state: in a salt it's usually smaller, and in an alloy it also counts how the atoms share the space.", "Our own script averages the atoms' charges, and gives any maximum of the density on a bond between two like atoms of a non-metal or metalloid to those atoms.", "The remaining notes are on the crystal's structure and ground state.", "r²SCAN+rVV10 puts Cu's and Ag's filled d levels too high, so such a compound's gap is typically 0.8 to 1.5 eV too narrow, and can close."], "values": {"mean_charges_e": {"Ag": 0.76, "H": 0.14, "C": 1.04, "O": -1.34, "S": 3.44, "F": -0.67}, "charges_of_unlike_sites_e": {"H1": 0.02, "H2": 0.04, "H3": 0.64, "H4": 0.02, "H5": 0.05, "H6": 0.05, "C1": 1.87, "C2": -0.01, "C3": 0.44, "C4": 1.88, "O1": -1.38, "O2": -1.39, "O3": -1.37, "O4": -1.15, "O5": -1.38, "O6": -1.37, "O7": -1.37}, "mean_basin_volumes_Å3": {"Ag": 18.2, "H": 5.6, "C": 6.1, "O": 14.9, "S": 4.9, "F": 15.1}}, "structure": {"cell": {"a": 5.207, "b": 11.081, "c": 11.832, "alpha": 116.95, "beta": 91.65, "gamma": 97.73}, "sites": [["Ag", "2i", 0.0353, 0.1485, 0.029], ["Ag", "2i", 0.3651, 0.6903, 0.9964], ["H", "2i", -0.0089, 0.4448, 0.3395], ["H", "2i", 0.111, 0.2949, 0.3208], ["H", "2i", 0.2048, 0.4324, 0.1331], ["H", "2i", 0.2257, 0.4543, 0.4555], ["H", "2i", 0.4344, 0.5452, 0.3163], ["H", "2i", 0.4483, 0.6062, 0.7054], ["C", "2i", 0.0415, 0.2439, 0.6564], ["C", "2i", 0.1632, 0.4049, 0.3535], ["C", "2i", 0.3799, 0.4352, 0.2836], ["C", "2i", 0.4032, 0.8865, 0.6537], ["O", "2i", -0.0036, 0.7329, 0.1155], ["O", "2i", 0.0591, 0.4774, 0.86], ["O", "2i", 0.241, 0.0477, 0.1572], ["O", "2i", 0.3046, 0.371, 0.1471], ["O", "2i", 0.3267, 0.8357, 0.8464], ["O", "2i", 0.3869, 0.0757, 0.887], ["O", "2i", 0.4254, 0.3558, 0.8411], ["S", "2i", 0.1445, 0.3464, 0.8288], ["S", "2i", 0.4771, 0.9435, 0.8257], ["F", "2i", 0.1199, 0.1231, 0.6115], ["F", "2i", 0.1443, 0.3106, 0.5941], ["F", "2i", 0.1523, 0.8881, 0.6305], ["F", "2i", 0.2174, 0.7749, 0.3636], ["F", "2i", 0.4518, 0.0312, 0.3819], ["F", "2i", 0.4502, 0.7585, 0.5862]], "relaxed_in": "r²SCAN+rVV10", "starting_structure": "a measured one from the Crystallography Open Database"}, "ground_state": {"method": "r²SCAN+rVV10", "program": "our DFT code", "energy_above_hull_meV_per_atom": 255, "magnetic_order": "none"}, "notes_on_the_results": {"notes": ["The remaining notes are on the crystal's structure and ground state.", "Its volume ends 6% smaller than in the measured structure from which it began. The calculation leaves out thermal and zero-point expansion."]}, "run_times": {"this_property": ["Our DFT code, r²SCAN+rVV10 single point with Bader charges (54 atoms, 72 k-points): 54 s on 16 vCPUs (AMD EPYC)."]}}